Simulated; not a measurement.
{"material": "amorphous Ti₉₂La₈ oxide", "nominal_atomic_percent": {"La": 2.7, "O": 66.22, "Ti": 31.08}, "how_its_cells_were_made": "The learned potential PET-MAD-S 1.6 cooled 6 melts of about 100 atoms (starting temperature 2800 to 3300 K) at 61 to 73 K/ps, with its pressure corrected to DFT's, to 45% of their starting temperature, and then to 300 K in a few ps. VASP, in r²SCAN+rVV10 without spin, then relaxed each glass's atoms and volume at 0 K. Springs kept the hot anions from pairing. So fast a quench leaves more disorder than a real glass has, and the composition may really crystallise or unmix.", "cells": 6, "density": {"method": "The volume that VASP's r²SCAN+rVV10 gave after the learned potential's quench.", "known_error": "It was 4% from the measured density (root mean square) in 45 oxide glasses and dense films.", "g_per_cm3": 4.19}, "thermal_conductivity": {"method": "Calculated by the harmonic theory of Allen and Feldman, in r²SCAN+rVV10 without spin, by our plane-wave PAW DFT code. That relaxed each cell's atoms again at its volume, to 0.003 eV/Å, and found its force constants by perturbation theory, at 500 eV and Γ. They were interpolated to 4×4×4 wavevectors, with the long-ranged forces of the Born charges. A mode's diffusivity sums its couplings to the others by the heat flux, and we gave that sum's delta function a Gaussian's standard deviation of 1.2 meV, which is four spacings of the lower half of the modes. The modes have Bose–Einstein statistics, and the structure is frozen at every temperature. Anharmonicity, the long free paths of sound waves, any electrons' heat and a film's interfaces are left out.", "known_error": "It usually reads low, and it failed its check on films. For about 55 bulk oxide glasses at room temperature, it gave a median 0.8 of the measured value, and 0.65 to 1.1 for eight in ten. About a quarter of those were measured as diffusivities, which we multiplied by our own heat capacities. For 19 oxide and nitride films the median was 0.8 too, but that range was 0.5 to 1.6, and it predicted the changes between one laboratory's films no better than assuming none. In–Zn and In–Ga–Zn oxides read 0.45 to 0.75, and no oxide of Hf or Zr could be checked. Other temperatures are nearly unchecked, and the cold values can be much lower still, as Si₃N₄'s was at 100 K.", "numerical_tests": "In tests on three to fourteen oxide cells each, other k-points, a higher cutoff or HSE06 moved the value at 300 K by under 2%. Twice the atoms moved Al₂O₃'s by 2%, and SiO₂'s by −1 ± 8%. VASP's force constants, with our own sum, agreed within 3% in two cells.", "cautions": ["Some of these results are doubtful; see the notes after them."], "at_300_k_w_per_m_k": 1.14, "its_standard_error_over_the_cells": 0.01, "by_cell_at_300_k_w_per_m_k": {"1": 1.17, "2": 1.09, "3": 1.12, "4": 1.15, "5": 1.12, "6": 1.19}, "thermal_diffusivity_at_300_k_mm2_per_s": 0.435, "by_temperature_w_per_m_k": {"100 K": 0.511, "150 K": 0.751, "200 K": 0.926, "250 K": 1.05, "300 K": 1.14, "400 K": 1.25, "500 K": 1.32, "600 K": 1.36}, "notes_on_the_results": {"cautions": ["In cell 4, some interpolated modes away from Γ are imaginary, and are left out.", "In cell 4, halving or doubling the Gaussian changes the value at 100 K by 14%."]}}, "minimum_thermal_conductivity": {"method": "Cahill and Pohl's formula, for comparison, with the speeds of sound from Voigt's averages of VASP's r²SCAN+rVV10 elastic constants. For those a learned potential proposed how the ions follow a strain.", "known_error": "For about 75 oxides and nitrides, the value at 300 K was a median 1.0 times the measured one, and 0.7 to 1.6 for eight in ten. Such cells' Young's moduli average about a fifth under the measured ones, so the speeds are probably a tenth low.", "longitudinal_and_transverse_speeds_km_per_s": [6.24, 3.25], "at_300_k_w_per_m_k": 1.2, "at_high_temperature_w_per_m_k": 1.4}, "thermodynamics": {"method": "Our harmonic sums over the same r²SCAN+rVV10 modes of our DFT code, at constant volume.", "known_error": "They weren't checked against measurements. They leave out anharmonicity, expansion, the glass transition and the configurational entropy.", "heat_capacity_j_per_g_k": {"100 K": 0.228, "150 K": 0.368, "200 K": 0.48, "250 K": 0.565, "300 K": 0.627, "400 K": 0.707, "500 K": 0.753, "600 K": 0.781}, "vibrational_entropy_at_300_k_j_per_k_and_mole_of_atoms": 17.6, "zero_point_energy_mev_per_atom": 73.3}, "vibrations": {"method": "Our sums over the same harmonic r²SCAN+rVV10 modes and Allen–Feldman diffusivities of our DFT code, with the cells pooled. A participation ratio is 1 where all atoms share a mode's energy equally.", "known_error": "They weren't checked against measurements. In four cells of various glasses, VASP's wavenumbers agreed within about 5 cm⁻¹ (root mean square). So small a cell describes the lowest band poorly, and overstates a localised mode's participation ratio.", "columns": ["per cent of the modes", "their mean diffusivity in mm²/s", "per cent of the conductivity at 300 K", "their mean participation ratio at Γ", "per cent of the infrared intensity at Γ, by the Born charges of every cell"], "by_wavenumber_per_cm": {"0 to 50": [1.0, 1.426, 4.3, 0.1, 0.0], "50 to 100": [4.6, 0.648, 9.3, 0.23, 0.9], "100 to 150": [7.3, 0.548, 12.1, 0.38, 2.0], "150 to 200": [8.2, 0.505, 12.3, 0.45, 3.8], "200 to 250": [9.1, 0.462, 12.0, 0.47, 6.7], "250 to 300": [8.9, 0.438, 10.6, 0.48, 9.3], "300 to 350": [8.4, 0.413, 9.0, 0.48, 10.6], "350 to 400": [7.8, 0.375, 7.1, 0.45, 9.3], "400 to 450": [7.2, 0.343, 5.5, 0.43, 9.7], "450 to 500": [7.2, 0.321, 4.8, 0.42, 10.3], "500 to 550": [6.4, 0.298, 3.6, 0.39, 10.4], "550 to 600": [5.8, 0.291, 2.9, 0.36, 9.7], "600 to 650": [4.8, 0.271, 2.0, 0.34, 6.5], "650 to 700": [2.8, 0.237, 0.9, 0.3, 3.3], "700 to 750": [2.3, 0.329, 0.9, 0.31, 2.0], "750 to 800": [2.9, 0.344, 1.1, 0.28, 1.9], "800 to 850": [2.6, 0.325, 0.8, 0.24, 1.7], "850 to 900": [1.6, 0.287, 0.4, 0.16, 1.0], "900 to 950": [0.9, 0.285, 0.2, 0.1, 0.9], "950 to 1000": [0.1, 0.218, 0.0, 0.07, 0.2]}}, "dielectric_response": {"method": "Perturbation theory in r²SCAN+rVV10 by our DFT code, on a shifted 2×2×2 mesh, with the ions' part from the harmonic modes at Γ. One soft mode can dominate that part in a cell, so these are medians over every cell.", "known_error": "These weren't themselves checked against measurements. In 356 oxide cells both constants were a median 2% above those of a method in VASP, whose static constant erred by about 25% against measured oxides. That one was 1.6 to 1.8 times too high for five of nine films with much La or Zr, and only 0.4 to 0.6 of the four highest measured constants, those of Nb₂O₅, SrTa₂O₆, LaLuO₃ and a bismuth borate.", "electronic_dielectric_constant": 5.46, "static_dielectric_constant": 33.1, "mean_born_charges_e": {"La": 4.59, "O": -2.67, "Ti": 5.29}}, "run_times": ["r²SCAN+rVV10 relaxation, perturbation theory with a field and Allen–Feldman sums in our DFT code, 6 runs (98 to 101 atoms): 435 to 534 s each on 16 vCPUs (AMD EPYC)."]}